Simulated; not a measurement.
{"formula": "TlVAsI6", "space_group": "P312", "property": "band gap", "method": {"name": "HSE06, without phonons or spin–orbit coupling, but for the values that name the coupling", "program": "dft", "known_error": "In our tests on 44 magnetic insulators of 3d metals, HSE06 missed the measured gap, mostly an edge of absorption, by 0.7 eV on average, and was usually too wide."}, "notes": ["Whether the gap is direct is judged in the zone of the magnetic cell, which is twice as large as the crystal's primitive cell and folds its bands.", "HSE06 can hold up moments and open a false gap in a compound that is really a metal, as many with one d electron or a mixed valence are.", "That is with the moments along c, and is only an estimate, since a magnet's band edges may be other states in the two methods.", "The remaining notes are on the crystal's structure and ground state.", "r²SCAN+U+rVV10 can choose the wrong magnetic order, or give one to a crystal that really has none."], "caution": "The crystal's structure or ground state is in some doubt; see the notes after the results.", "structure": {"cell": {"a": 7.361, "c": 7.405}, "sites": [["Tl", "1a", 0, 0, 0], ["V", "1d", "1/3", "2/3", 0.5], ["As", "1f", "2/3", "1/3", 0.5], ["I", "6l", 0.0021, 0.3688, 0.7229]], "relaxed_in": "r²SCAN+U+rVV10 (U = 1 eV on V)", "starting_structure": "a calculated one from the Alexandria database"}, "values": {"band_gap_eV": 2.26, "gap_type": "indirect", "least_direct_gap_eV": 2.34, "band_gap_with_spin_orbit_eV": 2.13, "sizes_of_the_largest_moments_within_atomic_spheres_μB": {"V": 2.67}}, "ground_state": {"method": "r²SCAN+U+rVV10", "program": "dft", "energy_above_hull_meV_per_atom": 49, "band_gap_eV": 1.72, "band_gap_with_spin_orbit_eV": 1.59, "magnetic_order": "antiferromagnetic"}, "notes_on_the_results": {"notes": ["The gap with spin–orbit coupling is HSE06's, less the 0.13 eV that the coupling takes from the gap in r²SCAN+U+rVV10 on this structure.", "The remaining notes are on the crystal's structure and ground state.", "The spins lie 7.4 Å or more apart and hardly couple, so they would be paramagnetic at all but the lowest temperatures.", "The ground state's band edges weren't searched for again with spin–orbit coupling, so its gap with that may be too wide."]}, "run_times": {"this_property": ["HSE06 single point with band energies (18 atoms, 12 k-points, bands at 8 k-points, spin-polarised): 2.7 min on 32 vCPUs (Intel Xeon)."]}}